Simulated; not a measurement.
{"material": "amorphous Sr₀.₈Ge₀.₂O₁.₂ on 4H-SiC", "family": "amorphous insulators on GaN and silicon carbide", "design": {"channel": "4H-SiC", "host": "Sr", "guest": "Ge", "share": 0.2, "nitrogen": 0}, "what": "one cell of amorphous Sr₀.₈Ge₀.₂O₁.₂", "formula": "Sr36Ge9O54", "method": "Quenched from the melt with the learned potential PET-MAD, which also gave the vibrations, and relaxed with its cell in r²SCAN (our DFT code). The gap with vibrations is from one snapshot, so its difference from the gap at rest is noisy. A gap is at Γ. It passes over one filled level for every 20 anions, and up to as many empty ones that are spread over fewer than ten atoms. Our DFT code is version 0.2.0, and VASP is version 6.6.1, in our patched build r10. PET-MAD gives forces in two ways, as the gradient of its energy and by a quicker direct prediction, which needn't agree with it. This cell was quenched with the gradient, and the glasses in the method's own check against measurements with the direct forces. The optical permittivity is from r²SCAN in VASP.", "check_against_measurements": {"summary": "Barriers for holes were compared with 18 photoemission values from three groups, mostly of simple oxides on GaN. A change of insulator within one group's values was 0.63 eV off, against 1.03 eV for predicting no change, but among the metal oxides alone it was hardly better than predicting no change. Barriers for electrons failed the same check (1.6 eV off, no better than no change), and oxynitrides, the interface's own dipole and the other properties are unchecked.", "properties": {"barrier for holes": {"bar": "missed, with an error in a change of 0.63 eV, where 0.5 was allowed and predicting no change gives 1.03", "least_change_taken_as_resolved": "0.65 eV"}}, "failed": {"barrier for electrons": "an error in a change of 1.63 eV, against a bar of 0.50 and 1.60 for predicting no change"}}, "known_limit": "Against 12 measured cases on GaN and SiC, ten of this method's conduction edges were within about 0.8 eV, as often high as low. MgO's was about 3 eV too low, and that of an oxide of Al and Ti 1.5 eV too high. So a change in the barrier for electrons between insulators was no better than predicting none.", "caveats": ["By our own rule, a cell is partly crystallised if its cations' strongest Bragg peak is over half a perfect crystal's. Glassy ones have 0.15 to 0.4 of it, and some lie between.", "The hybrid's gaps of these glasses can miss those of real films by about 2 eV either way. Silica's is 9.9 eV against a measured 8.9 (Afanas'ev and Stesmans, 2000), and MgO's barriers on GaN are 2.3 eV for holes and 0.1 for electrons, against a measured 1.2 and 2.8 (Supardan and colleagues, 2019)."], "quench_ps": 13.8, "partly_crystallised": false, "density_g_cm3": 4.452, "optical_permittivity_zz": 3.119, "gap_ev": {"r2scan": 3.094, "hse06": 4.042, "dielectric_dependent_pbe0": 5.391, "dielectric_dependent_pbe0_with_vibrations": 5.019}, "cations": {"Ge": {"anions_around": 4.0, "median_bond_angstrom": 1.763}, "Sr": {"anions_around": 6.028, "median_bond_angstrom": 2.565}}, "largest_force_left_ev_angstrom": 0.043, "structure_from_learned_potential": {"lattice_angstrom": [[12.055, 0.0, 0.0], [0.0, 12.055, 0.0], [0.0, 0.0, 12.055]], "sites_fractional": [["O", 0.1232, 0.8616, 0.9438], ["Ge", 0.7921, 0.7992, 0.8186], ["Sr", 0.5905, 0.6648, 0.6891], ["O", 0.6119, 0.5615, 0.862], ["O", 0.3817, 0.8167, 0.4986], ["Sr", 0.1254, 0.1948, 0.4612], ["O", 0.7811, 0.7397, 0.9507], ["Ge", 0.5033, 0.7464, 0.4602], ["Sr", 0.4775, 0.6206, 0.2201], ["O", 0.0135, 0.3395, 0.5285], ["Sr", 0.7824, 0.1736, 0.2947], ["O", 0.3682, 0.2357, 0.1314], ["Sr", 0.9305, 0.8678, 0.0362], ["O", 0.4687, 0.608, 0.5001], ["O", 0.6214, 0.5205, 0.0999], ["Sr", 0.2999, 0.5003, 0.4178], ["O", 0.3681, 0.0381, 0.3142], ["O", 0.0818, 0.3257, 0.0908], ["Sr", 0.9099, 0.2381, 0.6818], ["O", 0.1077, 0.9556, 0.1595], ["Sr", 0.2906, 0.4218, 0.1563], ["Sr", 0.9974, 0.3676, 0.291], ["O", 0.9678, 0.1477, 0.8481], ["O", 0.614, 0.1159, 0.1722], ["Sr", 0.1156, 0.0285, 0.8004], ["O", 0.9522, 0.8407, 0.5279], ["O", 0.7774, 0.3128, 0.8354], ["O", 0.3158, 0.8609, 0.0892], ["Sr", 0.2684, 0.6995, 0.9493], ["Sr", 0.6029, 0.1895, 0.5705], ["Ge", 0.0708, 0.9245, 0.549], ["Sr", 0.5865, 0.3234, 0.1601], ["O", 0.6727, 0.8747, 0.7824], ["O", 0.2677, 0.6371, 0.2768], ["O", 0.4522, 0.4355, 0.2887], ["O", 0.6813, 0.4842, 0.622], ["O", 0.2552, 0.2948, 0.7669], ["Sr", 0.6084, 0.4568, 0.4291], ["O", 0.8076, 0.3421, 0.1818], ["O", 0.9129, 0.7837, 0.2171], ["O", 0.0469, 0.0611, 0.5968], ["Sr", 0.1606, 0.1637, 0.1756], ["Ge", 0.1964, 0.9343, 0.0454], ["O", 0.9953, 0.1628, 0.3061], ["Sr", 0.4939, 0.9711, 0.752], ["Sr", 0.2998, 0.7108, 0.6526], ["Ge", 0.6625, 0.0183, 0.0739], ["O", 0.1799, 0.6475, 0.7888], ["Sr", 0.6029, 0.3696, 0.7792], ["Sr", 0.7613, 0.9341, 0.5668], ["O", 0.8054, 0.6986, 0.7137], ["Sr", 0.7268, 0.7933, 0.2859], ["O", 0.4382, 0.7761, 0.788], ["O", 0.3269, 0.2192, 0.5383], ["Sr", 0.896, 0.2646, 0.9931], ["Sr", 0.9675, 0.9595, 0.3144], ["O", 0.1445, 0.9351, 0.4219], ["O", 0.7668, 0.978, 0.3676], ["O", 0.9664, 0.527, 0.6635], ["O", 0.4885, 0.3866, 0.9625], ["Sr", 0.8047, 0.544, 0.164], ["Sr", 0.2933, 0.8448, 0.2997], ["O", 0.4424, 0.625, 0.0191], ["Sr", 0.7816, 0.0669, 0.8371], ["O", 0.8036, 0.041, 0.0466], ["Ge", 0.5383, 0.5221, 0.9809], ["O", 0.1589, 0.8629, 0.6479], ["Sr", 0.1437, 0.4618, 0.7879], ["Ge", 0.0427, 0.4813, 0.5462], ["Sr", 0.8204, 0.5123, 0.8095], ["Ge", 0.0642, 0.4632, 0.0413], ["Sr", 0.3282, 0.0018, 0.5249], ["Sr", 0.421, 0.0407, 0.1184], ["O", 0.2428, 0.0655, 0.9971], ["O", 0.7221, 0.5929, 0.3383], ["O", 0.6072, 0.25, 0.3811], ["Sr", 0.0631, 0.6725, 0.2857], ["Sr", 0.3621, 0.2309, 0.9301], ["O", 0.5305, 0.0145, 0.5531], ["O", 0.0125, 0.5341, 0.1572], ["Sr", 0.0211, 0.7341, 0.7228], ["O", 0.4761, 0.2241, 0.7331], ["O", 0.9715, 0.459, 0.93], ["O", 0.3091, 0.0702, 0.7218], ["O", 0.2063, 0.3294, 0.3206], ["Ge", 0.3375, 0.2095, 0.6836], ["Sr", 0.565, 0.9974, 0.3541], ["O", 0.9074, 0.8881, 0.8177], ["O", 0.1945, 0.5073, 0.995], ["O", 0.1808, 0.5153, 0.5768], ["Sr", 0.5679, 0.7867, 0.955], ["O", 0.5739, 0.0299, 0.9539], ["O", 0.9923, 0.5464, 0.4249], ["Sr", 0.816, 0.6198, 0.5193], ["Sr", 0.3984, 0.24, 0.3424], ["O", 0.7637, 0.1149, 0.6457], ["O", 0.6237, 0.8884, 0.1294], ["O", 0.6375, 0.7711, 0.5149], ["O", 0.5117, 0.7886, 0.3198]]}, "structure_after_r2scan": {"lattice_angstrom": [[11.917, -0.019, 0.201], [-0.019, 11.95, 0.124], [0.201, 0.124, 12.242]], "sites_fractional": [["O", 0.1311, 0.8661, 0.9545], ["Ge", 0.7869, 0.7937, 0.8161], ["Sr", 0.5803, 0.6635, 0.6934], ["O", 0.6083, 0.5574, 0.8572], ["O", 0.3772, 0.8168, 0.4958], ["Sr", 0.1248, 0.194, 0.4655], ["O", 0.7772, 0.7315, 0.9468], ["Ge", 0.5017, 0.7457, 0.4616], ["Sr", 0.5016, 0.6236, 0.2208], ["O", 0.0123, 0.3409, 0.5272], ["Sr", 0.7849, 0.1747, 0.2941], ["O", 0.3687, 0.2488, 0.1398], ["Sr", 0.9308, 0.8543, 0.03], ["O", 0.4637, 0.607, 0.5044], ["O", 0.6327, 0.5179, 0.0891], ["Sr", 0.3011, 0.5049, 0.4231], ["O", 0.3729, 0.0435, 0.307], ["O", 0.0904, 0.31, 0.0842], ["Sr", 0.906, 0.2396, 0.6844], ["O", 0.1348, 0.9418, 0.1757], ["Sr", 0.2922, 0.4455, 0.169], ["Sr", 0.9998, 0.3654, 0.2896], ["O", 0.9656, 0.1452, 0.8455], ["O", 0.6247, 0.1133, 0.1704], ["Sr", 0.1077, 0.0182, 0.7991], ["O", 0.9512, 0.8477, 0.5204], ["O", 0.7771, 0.313, 0.8435], ["O", 0.3396, 0.8687, 0.0736], ["Sr", 0.2742, 0.7014, 0.9369], ["Sr", 0.5981, 0.1923, 0.5688], ["Ge", 0.066, 0.9355, 0.548], ["Sr", 0.5884, 0.3244, 0.1565], ["O", 0.6672, 0.8715, 0.7831], ["O", 0.2725, 0.637, 0.2762], ["O", 0.4564, 0.4407, 0.29], ["O", 0.6683, 0.4748, 0.6188], ["O", 0.2507, 0.3009, 0.7583], ["Sr", 0.602, 0.4511, 0.4294], ["O", 0.8157, 0.3435, 0.1818], ["O", 0.9165, 0.7757, 0.2119], ["O", 0.0332, 0.0666, 0.6033], ["Sr", 0.1724, 0.1591, 0.1911], ["Ge", 0.2101, 0.9369, 0.0488], ["O", 0.9979, 0.1621, 0.3098], ["Sr", 0.4888, 0.9771, 0.7531], ["Sr", 0.2918, 0.7144, 0.651], ["Ge", 0.6768, 0.0101, 0.0802], ["O", 0.1656, 0.652, 0.7898], ["Sr", 0.5983, 0.3597, 0.7851], ["Sr", 0.7545, 0.9375, 0.5674], ["O", 0.7979, 0.6946, 0.7116], ["Sr", 0.7333, 0.7924, 0.2952], ["O", 0.4256, 0.7742, 0.7914], ["O", 0.3329, 0.2222, 0.541], ["Sr", 0.8986, 0.2552, 0.9946], ["Sr", 0.9723, 0.9569, 0.3135], ["O", 0.146, 0.9617, 0.4251], ["O", 0.7698, 0.9794, 0.369], ["O", 0.9535, 0.5214, 0.6605], ["O", 0.4854, 0.3863, 0.9669], ["Sr", 0.813, 0.5445, 0.161], ["Sr", 0.2999, 0.8508, 0.2927], ["O", 0.4434, 0.6236, 0.0268], ["Sr", 0.7787, 0.0619, 0.8396], ["O", 0.819, 0.0354, 0.0476], ["Ge", 0.5392, 0.5216, 0.981], ["O", 0.1536, 0.8667, 0.6408], ["Sr", 0.1327, 0.4643, 0.777], ["Ge", 0.0331, 0.4844, 0.5413], ["Sr", 0.8168, 0.5126, 0.8238], ["Ge", 0.0759, 0.4492, 0.0343], ["Sr", 0.3286, 0.003, 0.5245], ["Sr", 0.43, 0.0609, 0.1063], ["O", 0.2434, 0.0764, 0.0067], ["O", 0.7097, 0.5895, 0.3296], ["O", 0.6059, 0.2457, 0.3775], ["Sr", 0.0678, 0.6686, 0.2795], ["Sr", 0.3065, 0.2786, 0.9507], ["O", 0.533, 0.0111, 0.5535], ["O", 0.0379, 0.5267, 0.1504], ["Sr", 0.0112, 0.7289, 0.7006], ["O", 0.4734, 0.2132, 0.7337], ["O", 0.9758, 0.4556, 0.9336], ["O", 0.2984, 0.066, 0.7156], ["O", 0.2056, 0.3367, 0.3258], ["Ge", 0.3348, 0.2072, 0.6861], ["Sr", 0.5664, 0.0015, 0.3524], ["O", 0.9072, 0.88, 0.8119], ["O", 0.2115, 0.4791, 0.9783], ["O", 0.1675, 0.5346, 0.5706], ["Sr", 0.5589, 0.7977, 0.9634], ["O", 0.5915, 0.0189, 0.9621], ["O", 0.98, 0.5476, 0.422], ["Sr", 0.7992, 0.6094, 0.5234], ["Sr", 0.3975, 0.2444, 0.3422], ["O", 0.7534, 0.1175, 0.6534], ["O", 0.6415, 0.8778, 0.1361], ["O", 0.6364, 0.7659, 0.5161], ["O", 0.5162, 0.7908, 0.3238]]}, "run_times": ["r²SCAN and HSE06 on the channel's crystal in our DFT code (8 atoms): 8 s on 16 vCPUs (Intel Xeon).", "melt and quench of the insulator on the channel with PET-MAD, 10 runs (279 atoms): 861 to 2,237 s each on 16 vCPUs (AMD EPYC, Intel Xeon).", "r²SCAN relaxation of the stack in our DFT code, 10 runs (375 atoms): 296 to 822 s each on 16 vCPUs (AMD EPYC, Intel Xeon).", "melt, quench and vibrations of the glass with PET-MAD, on its energy's gradient, 6 runs (99 atoms): 2,099 to 3,152 s each on 4 vCPUs (AMD EPYC, Intel Xeon).", "r²SCAN relaxation of the glass in our DFT code, 6 runs (99 atoms): 117 to 801 s each on 16 vCPUs (AMD EPYC, Intel Xeon).", "levels of the glass in our DFT code, once with HSE06 and twice with dielectric-dependent PBE0, 6 runs (99 atoms): 247 to 426 s each on 16 vCPUs (AMD EPYC, Intel Xeon)."]}